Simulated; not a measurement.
{"formula": "La3Mg7Cu4", "space_group": "C2/m", "property": "relaxed structure and formation energy", "method": {"name": "r²SCAN", "program": "dft", "known_error": "On alloys and other crystals with few anions or none in our tests, it missed measured formation enthalpies by 0.05 eV per atom and volumes by 1.5% on average. Its competing phases and elements may have used any of our builds. Put on one zero, their energies agreed within 0.13 meV per atom in nine of ten, but about one magnetic run in fifty ended in another state."}, "notes": ["A learned potential took the relaxation's first steps, and DFT finished it. No distortion of lower symmetry was looked for, except any that an order of spins or orbitals brings, so the crystal may be unstable against one.", "The hull is built from a list of measured and predicted phases of these elements, in the same method. Most of those were relaxed by a learned potential and then loosely by DFT, which in a few left the potential's cell as it was.", "In our tests the cohesive energies of 22 transition metals missed by 0.4 eV per atom on average, and a compound carries its elements' errors in proportion.", "The states at the Fermi level are averaged over about 0.1 eV.", "A label such as La1 counts that element's sites, in the structure's order.", "The formation energy is relative to double hcp La, hcp Mg and fcc Cu.", "Our list of phases has no other structure of this formula, so none was compared."], "values": {"formation_energy_eV_per_atom": -0.105, "energy_above_hull_meV_per_atom": 57, "cohesive_energy_eV_per_atom": 2.92, "band_gap_eV": 0.0, "states_at_fermi_level_per_eV_per_atom": 0.71, "unenhanced_sommerfeld_coefficient_mJ_per_K2_per_mol_of_atoms": 1.67, "density_g_per_cm3": 4.44, "volume_Å3_per_atom": 22.48, "magnetic_order": "none", "dimensions_of_bonding": 3, "is_polar": false, "nearest_neighbours_Å": {"Mg–Cu": 2.63, "La–Cu": 3.13}, "neighbours": {"La1": "6 Cu (2 at 3.13 and 4 at 3.50 Å) and 10 Mg (4 at 3.60, 2 at 3.66 and 4 at 3.69 Å)", "La2": "4 Cu (2 at 3.13 and 2 at 3.17 Å) and 10 Mg at 3.25 to 3.58 Å", "Mg1": "2 Cu at 2.80 Å (180° apart), 6 Mg (2 at 3.11 and 4 at 3.16 Å) and 4 La at 3.53 Å [cuboctahedron]", "Mg2": "3 Cu (1 at 2.74 and 2 at 2.78 Å), 5 Mg (2 at 3.08, 1 at 3.11 and 2 at 3.26 Å) and 4 La (1 at 3.26, 2 at 3.48 and 1 at 3.66 Å)", "Mg3": "4 Cu (1 at 2.70, 2 at 2.79 and 1 at 2.85 Å), 1 Mg at 3.00 Å and 5 La (1 at 3.25, 2 at 3.31 and 2 at 3.60 Å) [2 more Mg at 3.42 Å]", "Mg4": "3 Cu (1 at 2.63 and 2 at 2.87 Å), 5 Mg (1 at 3.00, 2 at 3.08 and 2 at 3.16 Å) and 4 La (1 at 3.31, 1 at 3.58 and 2 at 3.69 Å)", "Cu1": "6 Mg at 2.79 to 2.87 Å and 3 La (1 at 3.13 and 2 at 3.17 Å)", "Cu2": "5 Mg at 2.63 to 2.78 Å and 4 La (2 at 3.13 and 2 at 3.50 Å)"}, "lowest_mixture_of_other_formulas": [{"formula": "LaMg2Cu", "space_group": "Cmcm", "share_of_atoms": 0.762, "formation_energy_eV_per_atom": -0.171, "structure_is_from": "OQMD"}, {"formula": "MgCu2", "space_group": "Fd-3m", "share_of_atoms": 0.143, "formation_energy_eV_per_atom": -0.126, "structure_is_from": "the Materials Project"}, {"formula": "LaMg3", "space_group": "Fm-3m", "share_of_atoms": 0.095, "formation_energy_eV_per_atom": -0.152, "structure_is_from": "the Materials Project"}], "energy_above_that_mixture_meV_per_atom": 57}, "structure": {"cell": {"a": 16.156, "b": 4.578, "c": 10.11, "beta": 122.68}, "sites": [["La", "2a", 0, 0, 0], ["La", "4i", 0.3054, 0, 0.2893], ["Mg", "2c", 0, 0, 0.5], ["Mg", "4i", 0.1645, 0, 0.4288], ["Mg", "4i", 0.3225, 0, 0.9829], ["Mg", "4i", 0.487, 0, 0.703], ["Cu", "4i", 0.1142, 0, 0.8293], ["Cu", "4i", 0.3314, 0, 0.7241]], "relaxed_in": "r²SCAN", "before_relaxation": {"source": "a calculated one from the Alexandria database", "space_group": "C2/m", "cell": {"a": 16.599, "b": 4.409, "c": 10.382, "beta": 123.15}, "sites": [["La", "2a", 0, 0, 0], ["La", "4i", 0.305, 0, 0.2915], ["Mg", "2c", 0, 0, 0.5], ["Mg", "4i", 0.1654, 0, 0.4303], ["Mg", "4i", 0.3228, 0, 0.986], ["Mg", "4i", 0.4889, 0, 0.7033], ["Cu", "4i", 0.1157, 0, 0.8265], ["Cu", "4i", 0.3379, 0, 0.7344]]}}, "notes_on_the_results": {"notes": ["No lower state came from starting with parallel or opposed spins."]}, "run_times": {"relaxation_and_ground_state": ["The learned potential PET-MAD, first guess at the structure, which DFT may not use (14 atoms): 16 s on 4 vCPUs (AMD EPYC).", "r²SCAN single point, 4 runs (14 atoms): from 34 s (120 k-points, light settings) to 62 s (36 k-points, spin-polarised) on 4 vCPUs (Intel Xeon), summing to 2.9 min.", "r²SCAN single point, 11 runs: from 9 s (14 atoms, 144 k-points, light settings) to 56 s (28 atoms, 72 k-points, spin-polarised, light settings) on 16 vCPUs (AMD EPYC), summing to 4.0 min.", "r²SCAN relaxation (14 atoms, 135 k-points, 7 steps): 21 s on 16 vCPUs (AMD EPYC).", "r²SCAN single point with band energies (14 atoms, 144 k-points, bands at 218 k-points): 16 s on 16 vCPUs (AMD EPYC).", "Together these used 86 vCPU-minutes."]}}